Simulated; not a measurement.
{"film": "amorphous In–Ga–Zn oxide (In:Ga:Zn = 1:3:6)", "defect": "one added H", "series": "Added H atoms in amorphous In–Ga–Zn oxide (In:Ga:Zn = 1:3:6), from site to site", "method": "Plane-wave PAW DFT in our DFT code, at the one k-point (¼, ¼, ¼) and at the film's own fixed lattice. r²SCAN found the structures, with the middle of a smooth cutoff at 330 eV in the searches and then at 540 eV. HSE06, DD-PBE0 and HISS are single points at those structures, at 510 eV. DD-PBE0 has 1/ε∞ = 0.288 of exact exchange, by the film's calculated ε∞, and HISS is a double range-separated hybrid. An even number of electrons was relaxed without spin, and then tested for a lower magnetic state in r²SCAN, but in the hybrids only at saddles with a narrow gap. \"HSE06, relaxed\" is no single point, but has each structure converged again in HSE06. At each charge DFT relaxed starting structures about the site, and for a full shell that stayed there a learned potential proposed more. The lowest form at the site was taken, which needn't be the lowest in the cell. Where hops were searched, it then settled, step by step, into any lower minimum that it reaches with its electrons kept, either over less than 0.2 eV or, if that minimum is no hop away, by a way no higher than its lowest hop. Values are for the settled form unless they say otherwise. H was searched throughout one sphere, of radius 3.5 Å about an O, so its forms lie at different places. At +1 it's a hydroxyl. At −1 it was searched as H⁻ on metal, and separately as a hydroxyl beside two electrons that metals trap within 4.2 Å of the H, and a level takes the lower of those in each method unless it says otherwise. That second search mostly began by drawing two metals together as the O between them made way. It had no learned potential, hops or settling, so how fast its form arises is unknown, and charge 0 wasn't started from it. A formation energy has the Fermi level at the conduction edge, counts O from ½O₂ and H from ½H₂ at rest, and has Kumagai and Oba's correction for a charge's images. A level (q/q′) is the Fermi level at which those charges tie. Levels are counted from the same method's conduction edge in the perfect cell, with its atoms at rest, so a negative one is in the gap and a positive one in the band. That edge is at Γ, from a 2×2×2 mesh. Electrons that spread over more than a quarter of the atoms are the band's, and give no value. Atoms' shares and charges, lengths and harmonic wavenumbers are r²SCAN's. A free energy adds the ideal gas and three modes for each atom that comes or goes, and no other change in the film's vibrations or edges. To see whether the glass itself had relaxed, each full shell's form was undone, with any missing O put back in the best of up to 25 holes. A form one hop away wasn't, and may include such a gain. It's the end of one of the lowest few hops, and others may end lower. In, Ga and Zn count as bonded to O within 2.65, 2.35 and 2.5 Å, and to H within 2.45, 2.2 and 2.25. A bond to O is broken or made if it passes that by 0.15 Å on both sides. Coordinates are in Å from the O, the vacant site, the H or the middle of two H.", "film's_making": "The film is modelled by 8 cubic, periodic and stoichiometric cells of 154 atoms, with no surface and no hydrogen of their own. A learned potential cooled each from a melt, at 10 K/ps from 1,900 to 700 K, at no pressure. r²SCAN relaxed the cells to zero pressure, though a cube keeps a shear stress of about 1 GPa, and aged them: it put a vacancy (neutral, and +2) or a proton at each O, or a hydride beside each metal atom, relaxed, undid that and relaxed again, and kept any form that was over 0.04 eV lower with no O–O or metal–metal bond. A wider search can still find lower ones. A sputtered or ALD film isn't made so, and its structure may differ.", "known_errors": "At 34 sites r²SCAN's search was repeated with twice the effort and another seed. Of their 60 forms, 49 kept their energy within 0.05 eV. Seven came out lower, by up to 0.4 eV (about 30% of r²SCAN's gap), and four higher, by up to 0.75. Forms in five compositions were relaxed again in cells eight times as large, in r²SCAN at the lower cutoff and with no new search. Some bare vacancies then gave their electrons to the band, and fell by 0.4 to 1.5 eV (30% of r²SCAN's gap or more), so the small cell can hold forms that a film wouldn't. They were all three neutral ones whose filled level lay within 0.3 eV of the conduction edge, three of 13 from there to 0.7, and seven of nine at +1 within 0.6, but none of 13 deeper forms. With electrons kept at the defect, 39 levels moved by 0.05 eV (root mean square; 4% of that gap), and 81 formation energies by 0.06, but 20 others, in which more than five atoms move over 0.5 Å, by 0.18 (15%). At the same structures, 16 r²SCAN levels differed in VASP by 0.04 eV, and 40 formation energies by 0.07 (root mean squares; 3 and 5% of the gap). From each method's conduction edge, 29 levels lay on average 0.57 eV higher in r²SCAN than in the RPA with G₀W₀'s edge, and 0.40 higher in HSE06 (19 and 14% of G₀W₀'s gap). DD-PBE0's and HISS's differed from the RPA's by 2 and 5% of it (root mean squares), though their gaps are 17% wider. Those tests were made before the hydroxyl was searched at −1. With about twice the starts its energy stayed within 0.05 eV at 17 of 24 sites, fell at six, by up to 0.3 eV (about 25% of r²SCAN's gap), and rose at one, by 0.4. A site then also starts from the whole cell's other minima, which lowered about one in eight, by a median of 0.3 eV and up to 1.2. Others may be missed by as much. In cells eight times as large, 20 forms with two electrons trapped beside one H were relaxed again too. Five of the nine whose filled level lay over r²SCAN's conduction edge or within 0.3 eV of it gave them to the band, but none of 11 deeper ones. With their electrons kept, their levels moved by 0.05 eV (root mean square; 3% of r²SCAN's gap). With the hydroxyl, 13 r²SCAN levels differed in VASP by 0.02 eV (2% of the gap), and 11 lay on average 0.57 eV over the RPA's, HSE06's 0.36 over, DD-PBE0's 0.04 under and HISS's 0.06 over (19, 12, 1 and 2% of G₀W₀'s gap). The correction for images puts its whole charge at the H, which by a model of two point charges lowers its level by about 0.02 eV.", "lab_check": "We found no measured thermodynamic level or formation energy of this defect in an amorphous film, so those and their trends with composition are unchecked. r²SCAN and HSE06 make H a shallow donor in crystalline ZnO, In₂O₃ and β-Ga₂O₃, as H or muonium is observed to be, while DD-PBE0 and HISS put its (+1/−1) level 0.3 eV under β-Ga₂O₃'s conduction edge. In dense amorphous InGaZnO₄ each method makes the lowest H⁺ stabler than the lowest H⁻ up to the conduction edge, in all eight cells, and in HSE06 no neutral atom was stable at any of 58 sites, as measured carriers and muons imply. A hydroxyl beside two trapped electrons, which was searched after that check, is stabler than the cell's lowest H⁺ at the edge in one of them in DD-PBE0 and HISS, and in none in r²SCAN or HSE06. With no bar set, H⁻'s filled level there (at the 50 or so sites where it stood out from the valence band) was on average 27% shallower in HSE06 than a measured state that grows with H but may be OH's, and 3 to 6% deeper in HISS and DD-PBE0. Five of hydrogen's harmonic wavenumbers in crystalline ZnO and In₂O₃ were 5.3% from measured ones in r²SCAN (root mean square, with the stretches' anharmonicity taken out), which just misses our bar of 5%. HSE06's gap of amorphous InGaZnO₄ is 21% under measured ones, and DD-PBE0's and HISS's are 8 to 9% over.", "cell": {"atoms": "In7 Ga21 Zn42 O84", "side_Å": 12.47, "film's_density_g/cm³": 5.44}, "site": "cell 4, site 91, an O that was chosen at random, apart from its cell's others", "cell's_gap_eV": {"r²SCAN": 1.55, "HSE06": 2.72, "DD-PBE0": 3.8, "HISS": 3.62, "HSE06, relaxed": 2.79}, "calculated_static_permittivity_in_the_correction": 11.7, "charges": [{"charge": "+1", "starting_structures": "56, of which 12 went to another place or bonding", "hydrogen_is": "a hydroxyl", "hydrogen": [{"nearest_O_Å": 0.994, "next_O_Å": 1.74, "between_those_O_Å": 2.73, "nearest_O's_metals": "Ga at 1.91 Å (5 O), In at 2.23 Å (6 O), Zn at 2.24 Å (6 O)", "Bader_charge_e": 0.61}], "from_the_chosen_site_Å": 3.01, "film's_change": {"furthest_move": "Zn by 0.60 Å", "move_over_0.5_Å": "2 Zn and 1 In", "bonds_broken": "3 In–O and 2 Zn–O", "bonds_made": "1 In–O and 1 Zn–O"}, "atoms_within_3.5_Å_xyz": "H 0.00 0.00 0.00; O 0.82 0.51 0.23; O -1.44 -0.93 -0.29; Ga 0.92 1.77 -1.19; Zn -0.32 1.84 1.64; In -0.14 -2.57 -0.08; O -0.61 0.20 2.68; O -0.18 1.17 -2.51; O -0.54 2.74 -0.07; O 1.81 -2.07 -0.75; In 2.87 -0.35 0.08; Ga -2.76 -0.33 0.87; Zn 0.56 -1.31 2.92; O 2.78 1.10 -1.45; O -2.70 1.39 1.37; Zn -2.76 -0.59 -1.90; O 2.55 -1.29 1.97", "H's_wavenumbers_cm⁻¹": [3132, 1138, 957], "formation_energy_eV": {"r²SCAN": -0.81, "HSE06": -0.63, "DD-PBE0": -0.21, "HISS": -0.35, "HSE06, relaxed": -0.57}, "of_which_the_images'_correction_in_r²SCAN_eV": 0.13}, {"charge": "0", "searched_without": "any start from the hydroxyl beside trapped electrons, which with one electron may be a form too, and the lowest", "starting_structures": "2, of which 2 gave electrons to the conduction band", "no_form": "r²SCAN found none here, and the hybrids weren't tried."}, {"charge": "−1", "searched_as": "H⁻ on metal", "starting_structures": "45, of which 9 went to another place or bonding and 9 gave electrons to the conduction band", "hydrogen_is": "H on metal", "hydrogen": [{"nearest_O_Å": 2.43, "its_metals": "Zn at 1.71 Å (3 O), In at 1.84 Å (5 O)", "Bader_charge_e": -0.43}], "from_the_chosen_site_Å": 2.54, "film's_change": {"furthest_move": "O by 1.13 Å", "move_over_0.5_Å": "1 O", "bonds_broken": "2 Zn–O"}, "atoms_within_3.5_Å_xyz": "H 0.00 0.00 0.00; Zn -0.28 0.58 1.59; In -0.47 0.20 -1.77; O -1.46 -0.99 1.67; O 1.58 -0.04 -2.18; O 2.47 0.96 0.53; In 0.07 -2.42 1.26; O 0.65 -2.51 -0.86; O 0.44 2.43 -1.34; O -1.15 2.26 1.30; O -2.24 1.22 -1.85; Zn 2.34 -1.82 -1.53; In 2.51 1.82 -1.37; O 0.96 1.28 3.00; O -1.46 -1.68 -2.58; O 1.06 -1.65 2.84; Ga -3.17 -0.80 1.16", "H's_wavenumbers_cm⁻¹": [1643, 774, 672], "highest_filled_Kohn–Sham_level_with_over_8%_on_H,_where_near_or_over_the_valence_edge_eV": {"r²SCAN": -1.24, "HSE06": -2.25, "DD-PBE0": -3.29, "HISS": -3.07, "HSE06, relaxed": -2.29}, "formation_energy_eV": {"r²SCAN": 0.93, "HSE06": 0.65, "DD-PBE0": 0.15, "HISS": 0.11, "HSE06, relaxed": 0.64}, "of_which_the_images'_correction_in_r²SCAN_eV": 0.11, "a_lower_form_one_hop_away": {"hop": "H moves among the metals", "barrier_in_r²SCAN_eV": 0.72, "formation_energy_eV": {"r²SCAN": 0.82, "HSE06": 0.69, "DD-PBE0": 0.22, "HISS": 0.32, "HSE06, relaxed": 0.66}}, "to_add_for_a_free_energy_eV": {"for its H, against 0.05 bar of H₂": {"100 °C": 0.31, "250 °C": 0.43}}}, {"charge": "−1", "searched_as": "a hydroxyl beside two trapped electrons", "starting_structures": "99, of which 38 gave electrons to the conduction band, 4 trapped their charge elsewhere in the film and 9 went to another place or bonding", "hydrogen_is": "a hydroxyl", "hydrogen": [{"nearest_O_Å": 1.002, "next_O_Å": 1.61, "between_those_O_Å": 2.61, "nearest_O's_metals": "Zn at 2.02 Å (4 O), In at 2.20 Å (6 O), In at 2.26 Å (6 O)", "Bader_charge_e": 0.61}], "trapped_electrons": {"of_the_highest_filled_level": "In with 3 O has 18% (and gains 0.69 e), Zn with 3 O has 16% (and gains 0.39 e)", "closest_of_those_metals": "In–Zn at 2.59 Å, against 3.42 in the perfect film"}, "from_the_chosen_site_Å": 2.43, "film's_change": {"furthest_move": "O by 2.69 Å", "move_over_0.5_Å": "4 O, 1 Zn and 1 In", "bonds_broken": "3 In–O and 4 Zn–O", "bonds_made": "3 In–O and 2 Zn–O"}, "atoms_within_3.5_Å_xyz": "H 0.00 0.00 0.00; O -0.94 -0.34 -0.03; O 1.42 0.71 0.27; Zn -1.75 0.38 1.67; O 0.27 -0.14 -2.60; Zn 0.71 2.17 1.40; In -1.73 0.05 -2.05; In 1.36 1.62 -1.69; In -1.17 -2.37 0.93; O -0.74 2.20 -1.59; Zn 1.03 -1.85 -1.97; In 2.66 -0.99 0.65; O -0.64 -2.68 -1.38; O -0.36 1.27 2.79; O -0.33 -1.56 2.66; O -2.47 2.04 1.02; O -2.93 -1.16 1.46", "H's_wavenumbers_cm⁻¹": [2948, 1163, 1032], "trapped_electrons'_Kohn–Sham_level_eV": {"r²SCAN": -0.85, "HSE06": -1.59, "DD-PBE0": -2.55, "HISS": -2.17, "HSE06, relaxed": -1.6}, "formation_energy_eV": {"r²SCAN": 0.17, "HSE06": -0.19, "DD-PBE0": -0.67, "HISS": -0.68, "HSE06, relaxed": -0.2}, "of_which_the_images'_correction_in_r²SCAN_eV": 0.07, "relaxed_at_+1,_in_r²SCAN_at_the_lower_cutoff": {"over_the_form_given_at_+1_eV": 1.24, "film's_furthest_atom_from_its_first_place_Å": 2.71}}], "level_(+1/−1)_from_the_conduction_edge_eV": {"r²SCAN": 0.49, "HSE06": 0.22, "DD-PBE0": -0.23, "HISS": -0.17, "HSE06, relaxed": 0.19}, "that_level_with_each_form_at_−1_eV": {"searched as H⁻ on metal": {"r²SCAN": 0.87, "HSE06": 0.64, "DD-PBE0": 0.18, "HISS": 0.23, "HSE06, relaxed": 0.61}, "searched as a hydroxyl beside two trapped electrons": {"r²SCAN": 0.49, "HSE06": 0.22, "DD-PBE0": -0.23, "HISS": -0.17, "HSE06, relaxed": 0.19}}, "that_level_with_the_lower_forms_one_hop_away_eV": {"r²SCAN": 0.49, "HSE06": 0.22, "DD-PBE0": -0.23, "HISS": -0.17, "HSE06, relaxed": 0.19}, "stable_charge_at_the_conduction_edge,_before_any_hop": {"r²SCAN": "+1", "HSE06": "+1", "DD-PBE0": "−1", "HISS": "−1", "HSE06, relaxed": "+1"}, "those_methods_agree_on_it": false, "notes": ["In the second form at −1, the film doesn't go back once the defect is undone, but in r²SCAN stays 1.75 eV over where it began."], "note_on_the_runs": "A run of rough relaxations has up to four, with the time of all and the steps of the longest.", "run_times": ["rough r²SCAN relaxations of a search, in our DFT code, 32 runs (154 to 155 atoms): 46 to 484 s each on 8 vCPUs (AMD EPYC, Intel Xeon).", "relaxations with a learned potential, and not DFT, 2 runs (155 atoms): 5 to 7 s each on one shared H100.", "r²SCAN relaxation and single point, in our DFT code, 4 runs (154 to 155 atoms): 159 to 584 s each on 8 vCPUs (AMD EPYC, Intel Xeon).", "single points in HSE06, DD-PBE0, HISS, with the search for lower states, in our DFT code, 3 runs (154 to 155 atoms): 49 to 65 s each on one H200.", "HSE06 relaxation and single point, in our DFT code, 3 runs (154 to 155 atoms): 23 to 27 s each on one H200.", "r²SCAN force constants by finite differences, in our DFT code, 3 runs (155 atoms): 230 to 862 s each on 8 vCPUs (AMD EPYC, Intel Xeon).", "the molecule H₂ in each method, in our DFT code (2 atoms): 46 s on one H200.", "rough r²SCAN relaxations of a search, in our DFT code, 27 runs (154 to 155 atoms): 154 to 1,530 s each on 4 vCPUs (AMD EPYC, Intel Xeon).", "single points in HSE06, DD-PBE0, HISS, with the search for lower states, in our DFT code (155 atoms): 40 s on one H100.", "HSE06 relaxation and single point, in our DFT code (155 atoms): 26 s on one H100.", "r²SCAN relaxation and single point, in our DFT code (154 atoms): 20 s on one H200.", "single points in r²SCAN, HSE06, DD-PBE0, HISS, with the search for lower states, in our DFT code (154 atoms): 100 s on one H200.", "single points in HSE06, with the search for lower states, in our DFT code (154 atoms): 30 s on one H200."]}